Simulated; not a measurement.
{"formula": "Ag2In2SnS6", "space_group": "C2/m", "property": "orbital make-up of the electronic states", "method": {"name": "r²SCAN, with Löwdin's projections of the states", "program": "our DFT code", "known_error": "In our tests on 61 crystals, our DFT code and VASP agreed within 0.05 eV on a centre and 1 point on a share nine times in ten, but another choice of orbitals often changes a share by 10 to 60% of itself, and typically moves a centre by 0.1 eV, or by 0.3 for an early metal's d and 0.7 for a metal's p."}, "notes": ["Our DFT code projects the states on free atoms' orbitals, made orthogonal by Löwdin's method, and our own script averages over energy, so counts and shares are approximate.", "A shell's centre is the mean energy of the middle 80% of its filled states, over all its element's atoms, and its marks are the means around their 10% and 90% points. Its count includes its share of the bonds, so a formally empty shell has one too.", "Energies are from the valence-band top, and states are counted down to −12 eV, or −17 for In 5s, In 5p, Sn 5s, Sn 5p and S 3p. A shell may have gaps between its marks, so its centre is a mean and needn't be a level. Weight in a distant band can pull a mark far out, and the centre too.", "The shares of the highest filled and the lowest empty state are means over any states that are degenerate with them. Those within 0.3 eV can differ, since a flatter band nearby can outweigh that state.", "The rest of the states lies in shells that aren't named, such as most elements' outer s, or in no orbital, as between the atoms. Most metals' empty p shells aren't projected on, so their neighbours' counts and shares take in part of that weight.", "These states are calculated without spin–orbit coupling, which would split In 5p and Sn 5p.", "The remaining notes are on the crystal's structure and ground state.", "r²SCAN puts Cu's and Ag's filled d levels too high, so such a compound's gap is typically 0.6 to 1.1 eV too narrow, and can close."], "values": {"filled_shells": {"Ag 4d": {"electrons_per_atom": 9.8, "centre_eV": -3.15, "lower_mark_eV": -4.3, "upper_mark_eV": -1.6}, "In 5s": {"electrons_per_atom": 0.9, "centre_eV": -6.22, "lower_mark_eV": -13.0, "upper_mark_eV": -3.0}, "In 5p": {"electrons_per_atom": 1.5, "centre_eV": null, "lower_mark_eV": null, "upper_mark_eV": -1.7}, "Sn 5s": {"electrons_per_atom": 1.2, "centre_eV": -8.01, "lower_mark_eV": -13.9, "upper_mark_eV": -5.0}, "Sn 5p": {"electrons_per_atom": 2.0, "centre_eV": null, "lower_mark_eV": null, "upper_mark_eV": -2.1}, "S 3p": {"electrons_per_atom": 4.7, "centre_eV": -2.8, "lower_mark_eV": -5.6, "upper_mark_eV": -0.8}}, "shares_within_0.3_eV_of_the_valence_band_top_percent": {"S 3p": 69, "Ag 4d": 24, "In 5p": 1, "Sn 5p": 1, "the rest": 5}, "shares_within_0.3_eV_of_the_conduction_band_bottom_percent": {"S 3p": 40, "Sn 5s": 20, "In 5s": 14, "In 5p": 3, "Ag 4d": 3, "the rest": 20}, "shares_of_the_highest_filled_state_percent": {"S 3p": 71, "Ag 4d": 24, "the rest": 4}, "shares_of_the_lowest_empty_state_percent": {"S 3p": 39, "In 5s": 18, "Sn 5s": 15, "Ag 4d": 4, "In 5p": 2, "the rest": 21}}, "structure": {"cell": {"a": 6.552, "b": 11.234, "c": 6.739, "beta": 103.41}, "sites": [["Ag", "4g", 0, 0.1507, 0], ["In", "4h", 0, 0.3324, 0.5], ["Sn", "2c", 0, 0, 0.5], ["S", "4i", 0.2732, 0, 0.2817], ["S", "8j", 0.2089, 0.1655, 0.7274]], "relaxed_in": "r²SCAN", "starting_structure": "a calculated one from the Alexandria database"}, "ground_state": {"method": "r²SCAN", "program": "our DFT code", "energy_above_hull_meV_per_atom": 36, "magnetic_order": "none"}, "notes_on_the_results": {"notes": ["Part of In 5p lies far down, among the s bands, which pull its lower mark down to −13.4 eV, and can pull its centre too, which comes out at −6.66 eV, so neither is given as a value.", "Part of Sn 5p lies far down, among the s bands, which pull its lower mark down to −13.1 eV, and can pull its centre too, which comes out at −6.20 eV, so neither is given as a value."]}, "run_times": {"this_property": ["Our DFT code, r²SCAN single point with density of states (11 atoms, 100 k-points, 900-point k-mesh for the density of states): 28 s on 16 vCPUs (AMD EPYC)."]}}